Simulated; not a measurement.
{"formula": "LaAlO3", "space_group": "R-3c", "property": "point defect", "of": {"defect": "Si on Al's site"}, "method": {"name": "DD-RSH-CAM supercell at one k-point, with the atoms relaxed from where r²SCAN left them after a search in PBEsol, and corrected for its size", "program": "VASP 6.6.1, with our DFT code for the band gap and the permittivities, and pydefect 0.10.1 for the correction", "known_error": "Seventeen donors' levels were 0.19 eV from measured ones on average, but the six deeper than 0.1 eV were 0.4 off and the worst 1.7; those tests had no relaxation in the hybrid."}, "notes": ["Charges from +1 to −1 were calculated, in a supercell of 80 atoms whose images lie 10.7 Å apart. There, at one mean-value k-point, away from Γ, VASP relaxed nine defect structures with PBEsol, and then, with r²SCAN, the best at each charge that the defect held. A relaxation stops, often at its first step in the second functional, once it is predicted to gain under 4 meV more in the first or 8 meV in the second, and that gain is counted. One that runs out of steps may have up to 50 meV left. The size correction (after Kumagai and Oba) uses a static permittivity of 26 to 29 by axis.", "Only the nearest neighbours are listed, so longer bonds may be left out.", "In our tests on nine oxides of Zn, Cd or main-group metals, DD-RSH-CAM's gap was always wider than the measured one, by 0.7 eV on average. So this gap may be too wide, and levels may lie nearer one edge or both than is given.", "The remaining notes are on the crystal's structure and ground state.", "The gap in r²SCAN is typically 20 to 30% too narrow, by our tests."], "caution": "Some of these results are doubtful; see the notes after them.", "values": {"host_band_gap_eV": 6.46, "stable_charges": null, "transition_levels": [{"charges": "+1/0", "above_valence_band_eV": null, "below_conduction_band_eV": null}]}, "structure": {"cell": {"a": 5.368, "c": 13.11}, "sites": [["La", "6a", 0, 0, 0.25], ["Al", "6b", 0, 0, 0], ["O", "18e", 0.4704, 0, 0.25]], "relaxed_in": "r²SCAN", "starting_structure": "a measured one from the Crystallography Open Database"}, "ground_state": {"method": "r²SCAN", "program": "our DFT code", "energy_above_hull_meV_per_atom": 0, "magnetic_order": "none"}, "notes_on_the_results": {"notes": ["VASP then relaxed the perfect cell and two of the defect's structures in DD-RSH-CAM, on the same lattice. The perfect cell's atoms moved by up to 0.03 Å, which gained 0.04 eV, and the defect's structures were given the same moves beforehand. The valence-band top is the perfect cell's highest level, moved by r²SCAN's step from its k-point to the true top. The gap of 6.46 eV is DD-RSH-CAM's by our DFT code on r²SCAN's structure, plus the 0.12 eV by which relaxing widened it at the cell's k-point. DD-RSH-CAM's share of exact exchange falls from 100% at short range to 23% at long range, which is the inverse of the crystal's electronic permittivity, and is half way between at 0.3 Å.", "The study in r²SCAN has these doubts. At a charge of 0 the electron settles on La, whose empty 4f levels r²SCAN puts too low, so that charge's energy and levels aren't settled. The hybrid started only from its structures, so a level beside a charge of 0 isn't settled here either.", "With r²SCAN, VASP also ran the states that are stable or nearly so in a larger supercell, of 200 atoms whose images lie 14.2 Å apart, but at a charge of 0, a carrier that was held in the first cell didn't stay localised there. So they all keep the first cell's energies, of which that state's is less sure than usual.", "As the Fermi level rises through the gap, the defect's charge seems to go from +1 to 0. (+1/0) is shallow: no deeper state of its electron was found, and a hydrogen-like model with a calculated band mass of 0.74 free-electron masses binds it by roughly 0.014 eV. No negative state was found to be stable in the gap (but no starting structure put a second electron into the first one's distortion).", "Counting from the valence-band top, the study from r²SCAN's energies, in HSE06's gap of 5.3 eV, has (+1/0) at 5.25 eV. That puts (+1/0) 0.06 eV below HSE06's conduction-band bottom. That study's energy at a charge of 0 isn't plain r²SCAN's, whose self-interaction tends to spread a carrier. The trapped electron's energy is taken from its orbital, as calculated in the same structure without that carrier. Not all of that study's levels are settled.", "At a charge of +1, it has 6 O at 1.81 Å, where Al had 6 O at 1.91 Å.", "In DD-RSH-CAM some of the charge is in a band at a charge of 0, so that state is left out.", "The defect's own relaxation in DD-RSH-CAM gained 0.02 eV at +1.", "Much of the conduction-band bottom lies on La, whose 4f levels r²SCAN misplaces, so the defect's levels are less sure than usual. At a charge of −1 the extra electrons spread widely from each of the search's usual starting structures that settled in PBEsol, whose conduction band lies too low. So three distorted starting structures were relaxed again at a k-point where that band lies 0.26 eV higher. None gave a settled structure with those electrons localised in the gap. A DX centre isn't ruled out.", "These further numbers aren't settled. A state at a charge of 0 isn't counted, since some of the charge is in a band. If it is counted, then by DD-RSH-CAM's own states, at +1 and 0, (+1/0) lies 0.21 eV below the conduction-band bottom. The energy of so spread an electron depends on the cell. At its one k-point, the perfect crystal's lowest empty level lies 0.55 eV above the conduction-band bottom, and the electron gains up to 0.42 eV by exchange with itself."]}, "run_times": {"this_property": ["Our DFT code, r²SCAN DFPT permittivity and Born charges with their ground state (10 atoms, 108 k-points, further k-points of its own for the field's response): 36 s on 4 vCPUs (Intel Xeon).", "Our DFT code, RPA@r²SCAN dielectric matrix at one q-point with its ground state (10 atoms, 4 k-points, 979 empty bands, 150 eV screening cutoff): 6 s on 16 vCPUs (Intel Xeon).", "Our DFT code, DD-RSH-CAM single point (10 atoms, 4×4×4 k-mesh): 28 s on 16 vCPUs (AMD EPYC).", "Our DFT code, DD-RSH-CAM's screened stand-in single point with band energies (10 atoms, 4×4×4 k-mesh, bands at 1 k-point): 19 s on 16 vCPUs (AMD EPYC).", "Our DFT code, r²SCAN single point (10 atoms, 108 k-points): 4 s on 4 vCPUs (AMD EPYC).", "Our DFT code, HSE06 single point with band energies (10 atoms, 4×4×4 k-mesh, bands at 1 k-point): 13 s on 16 vCPUs (AMD EPYC).", "Our DFT code, r²SCAN single point with band energies (10 atoms, 6×6×6 k-mesh, bands at 4 k-points): 5 s on 4 vCPUs (AMD EPYC).", "Our DFT code, r²SCAN DFPT Γ-point phonons, permittivity and Born charges with their ground state (10 atoms, 108 k-points, further k-points of its own for the field's response): 20 s on 16 vCPUs (Intel Xeon).", "pydefect, finite-size charge corrections, 14 runs: 2 to 6 s each on 4 vCPUs, summing to 40 s.", "Its runs, timed or not, include those on the perfect crystal, and the semilocal search for the defect's structures."]}}